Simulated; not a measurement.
{"formula": "Hf2Co4Ga3", "space_group": "C2/m", "property": "magnetic ground state among collinear orders", "method": {"name": "r²SCAN", "program": "dft", "known_error": "On metals of V to Ni other than oxides and halides in our tests, it told rightly whether a magnet has a net moment or is an antiferromagnet in 82 of 96, made strong magnets' net moments 14% too large on average, and gave moments to 13 of 22 that have no magnetic order. Its competing phases and elements may have used any of our builds. Put on one zero, their energies agreed within 0.13 meV per atom in nine of ten, but about one magnetic run in fifty ended in another state."}, "notes": ["The moments are spins alone, and a site's is that within a sphere whose radius is about 0.4 of its atom's shortest bond.", "A label such as Co1 counts that element's sites, in the structure's order.", "The values with spin–orbit coupling rest on a further run, with no atom moved and the spins started along c. All the others leave it out.", "r²SCAN puts the magnetic metals Cr, Fe and Co too low in energy beside many of their compounds, so one that has been made can seem unstable, most of all where that element is among its competing phases.", "Plain r²SCAN's moments in the antiferromagnetic metals that we tested were about right where the measured ones are large, but 1 to 2 μB too high where those are about 2 μB or less. Plain r²SCAN also gives moments, small or large, to many metals that have no magnetic order."], "caution": "Some of these results are doubtful; see the notes after them.", "structure": {"cell": {"a": 7.471, "b": 4.323, "c": 7.862, "beta": 96.63}, "sites": [["Hf", "4i", 0.3605, 0, 0.2225], ["Co", "4i", 0.0418, 0, 0.3423], ["Co", "4i", 0.3202, 0, 0.8948], ["Ga", "2a", 0, 0, 0], ["Ga", "4i", 0.2833, 0, 0.588]], "relaxed_in": "r²SCAN", "starting_structure": "a calculated one from the Alexandria database"}, "values": {"magnetic_order": "antiferromagnetic", "kind_of_order_is_decided_in_this_method": false, "net_moment_μB_per_formula_unit": 0.0, "site_moments_μB": {"Hf": [0.13, -0.13], "Co1": [1.18, -1.18], "Co2": [1.22, -1.22]}, "with_spin_orbit": {"sizes_of_spin_moments_μB": {"Co": 1.2}}, "without_it_on_the_same_k_points": {"sizes_of_spin_moments_μB": {"Co": 1.2}}, "list_of_orders": [{"order": "the ground state's order (spins opposed in all of the Co1–Co1 pairs at 2.63 Å, none of the Co2–Co2 pairs at 2.99 Å and none of the Co1–Co2 pairs at 3.11 Å)", "energy_meV_per_magnetic_atom": -12.3}, {"order": "spins opposed in none of the Co1–Co1 pairs at 2.63 Å, 1/3 of the Co2–Co2 pairs at 2.99 Å and 1/3 of the Co1–Co2 pairs at 3.11 Å", "energy_meV_per_magnetic_atom": -4.5}, {"order": "parallel spins", "energy_meV_per_magnetic_atom": 0}]}, "ground_state": {"method": "r²SCAN", "program": "dft", "energy_above_hull_meV_per_atom": 68}, "notes_on_the_results": {"notes": ["By their coarse meshes of k-points, the list's energies can be several meV off.", "The magnetic order is undecided, since the lowest states are too close to rank with confidence. One of them has a net moment of 4.9 μB per formula unit, and the values are for another. Spins are opposed in all of the Co1–Co1 pairs at 2.63 Å and in none of the Co2–Co2 pairs at 2.99 Å.", "This is the lowest state found from 33 collinear starts. The list's distances and energies, per Co, are from rougher runs with fewer k-points, on one structure close to the final one. With the two compared states relaxed and with the full k-points, this state lies 0.5 meV per Co below parallel spins. The list leaves out further states, from +27 up."]}}